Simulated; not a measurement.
{"material": "amorphous Hf₀.₈B₀.₂O₁.₃₈N₀.₃₅ on GaN", "family": "amorphous insulators on GaN and silicon carbide", "design": {"channel": "GaN", "host": "Hf", "guest": "B", "share": 0.2, "nitrogen": 0.2}, "what": "one periodic stack of amorphous Hf₀.₈B₀.₂O₁.₃₈N₀.₃₅ and GaN(0001), with two interfaces", "formula": "Ga120Hf33B8H18N136O63", "method": "Quenched from the melt with the learned potential PET-MAD, and partly relaxed in r²SCAN with the channel's inner planes held. The barriers use this stack's line-up, HSE06 edges for the channel, and dielectric-dependent PBE0 edges for the vibrating glass. The channel is two mirrored halves, whose backs are capped with hydrogen and face each other across a gap.", "check_against_measurements": {"summary": "Barriers for holes were compared with 18 photoemission values from three groups, mostly of simple oxides on GaN. A change of insulator within one group's values was 0.63 eV off, against 1.03 eV for predicting no change, but among the metal oxides alone it was hardly better than predicting no change. Barriers for electrons failed the same check (1.6 eV off, no better than no change), and oxynitrides, the interface's own dipole and the other properties are unchecked.", "properties": {"barrier for holes": {"bar": "missed, with an error in a change of 0.63 eV, where 0.5 was allowed and predicting no change gives 1.03", "least_change_taken_as_resolved": "0.65 eV"}}, "failed": {"barrier for electrons": "an error in a change of 1.63 eV, against a bar of 0.50 and 1.60 for predicting no change"}}, "known_limit": "Against 12 measured cases on GaN and SiC, ten of this method's conduction edges were within about 0.8 eV, as often high as low. MgO's was about 3 eV too low, and that of an oxide of Al and Ti 1.5 eV too high. So a change in the barrier for electrons between insulators was no better than predicting none.", "caveats": ["By our own rule, a cell is partly crystallised if its cations' strongest Bragg peak is over half a perfect crystal's. Glassy ones have 0.15 to 0.4 of it, and some lie between.", "The hybrid's gaps of these glasses can miss those of real films by about 2 eV either way. Silica's is 9.9 eV against a measured 8.9 (Afanas'ev and Stesmans, 2000), and MgO's barriers on GaN are 2.3 eV for holes and 0.1 for electrons, against a measured 1.2 and 2.8 (Supardan and colleagues, 2019)."], "against_photoemission": "This very pair wasn't compared. In the check's HfO₂ on GaN, the barrier for holes is 0.31 eV above the median of 2 series of measurements (whose values span 1.3 eV). Nitrogen moves the valence edge, and this design may miss by another amount.", "quench_ps": 13.8, "partly_crystallised": false, "strongest_bragg_peak_of_the_cations": 0.189, "barriers_ev": {"electrons": 1.779, "holes": 0.05}, "r2scan_gap_at_one_k_point_ev": 1.675, "largest_force_left_ev_angstrom": 0.052, "structure_from_learned_potential": {"lattice_angstrom": [[9.567, 5.524, 0.0], [-9.567, 5.524, 0.0], [0.0, 0.0, 46.084]], "sites_fractional": [["Ga", 0.9923, 0.4937, 0.608], ["Ga", 0.1554, 0.8264, 0.6068], ["Ga", 0.9969, 0.9951, 0.6097], ["Ga", 0.1648, 0.3261, 0.605], ["Ga", 0.3251, 0.6623, 0.6085], ["Ga", 0.3293, 0.1634, 0.6022], ["Ga", 0.4917, 0.4984, 0.6063], ["Ga", 0.6624, 0.8277, 0.6115], ["Ga", 0.5057, 0.9982, 0.6097], ["Ga", 0.6614, 0.3266, 0.6118], ["Ga", 0.8287, 0.663, 0.6088], ["Ga", 0.8393, 0.1688, 0.6094], ["N", 0.1594, 0.6619, 0.5944], ["N", 0.3335, 0.9957, 0.5966], ["N", 0.1617, 0.1574, 0.5925], ["N", 0.327, 0.4991, 0.5931], ["N", 0.4965, 0.8277, 0.5957], ["N", 0.4971, 0.3316, 0.5952], ["N", 0.6627, 0.6645, 0.595], ["N", 0.8287, 0.9961, 0.5966], ["N", 0.6689, 0.1647, 0.596], ["N", 0.8239, 0.494, 0.5956], ["N", 0.9928, 0.829, 0.5937], ["N", 0.0003, 0.3313, 0.5934], ["Ga", 0.1657, 0.6652, 0.5521], ["Ga", 0.3338, 0.998, 0.5521], ["Ga", 0.1646, 0.165, 0.5508], ["Ga", 0.3326, 0.5006, 0.5514], ["Ga", 0.5003, 0.8322, 0.553], ["Ga", 0.5018, 0.3346, 0.5519], ["Ga", 0.6672, 0.6678, 0.5526], ["Ga", 0.8323, 0.9993, 0.5535], ["Ga", 0.6677, 0.1668, 0.5531], ["Ga", 0.8319, 0.4994, 0.553], ["Ga", 0.9985, 0.833, 0.552], ["Ga", 0.9994, 0.333, 0.5517], ["N", 0.0, 0.5, 0.5386], ["N", 0.1667, 0.8333, 0.5386], ["N", 0.0, 0.0, 0.5386], ["N", 0.1667, 0.3333, 0.5386], ["N", 0.3333, 0.6667, 0.5386], ["N", 0.3333, 0.1667, 0.5386], ["N", 0.5, 0.5, 0.5386], ["N", 0.6667, 0.8333, 0.5386], ["N", 0.5, 0.0, 0.5386], ["N", 0.6667, 0.3333, 0.5386], ["N", 0.8333, 0.6667, 0.5386], ["N", 0.8333, 0.1667, 0.5386], ["Ga", 0.0, 0.5, 0.4961], ["Ga", 0.1667, 0.8333, 0.4961], ["Ga", 0.0, 0.0, 0.4961], ["Ga", 0.1667, 0.3333, 0.4961], ["Ga", 0.3333, 0.6667, 0.4961], ["Ga", 0.3333, 0.1667, 0.4961], ["Ga", 0.5, 0.5, 0.4961], ["Ga", 0.6667, 0.8333, 0.4961], ["Ga", 0.5, 0.0, 0.4961], ["Ga", 0.6667, 0.3333, 0.4961], ["Ga", 0.8333, 0.6667, 0.4961], ["Ga", 0.8333, 0.1667, 0.4961], ["N", 0.1667, 0.6667, 0.4822], ["N", 0.3333, 1.0, 0.4822], ["N", 0.1667, 0.1667, 0.4822], ["N", 0.3333, 0.5, 0.4822], ["N", 0.5, 0.8333, 0.4822], ["N", 0.5, 0.3333, 0.4822], ["N", 0.6667, 0.6667, 0.4822], ["N", 0.8333, 1.0, 0.4822], ["N", 0.6667, 0.1667, 0.4822], ["N", 0.8333, 0.5, 0.4822], ["N", 0.0, 0.8333, 0.4822], ["N", 1.0, 0.3333, 0.4822], ["Ga", 0.1667, 0.6667, 0.4398], ["Ga", 0.3333, 1.0, 0.4398], ["Ga", 0.1667, 0.1667, 0.4398], ["Ga", 0.3333, 0.5, 0.4398], ["Ga", 0.5, 0.8333, 0.4398], ["Ga", 0.5, 0.3333, 0.4398], ["Ga", 0.6667, 0.6667, 0.4398], ["Ga", 0.8333, 1.0, 0.4398], ["Ga", 0.6667, 0.1667, 0.4398], ["Ga", 0.8333, 0.5, 0.4398], ["Ga", 0.0, 0.8333, 0.4398], ["Ga", 1.0, 0.3333, 0.4398], ["N", 0.0, 0.5, 0.4259], ["N", 0.1667, 0.8333, 0.4259], ["N", 0.0, 0.0, 0.4259], ["N", 0.1667, 0.3333, 0.4259], ["N", 0.3333, 0.6667, 0.4259], ["N", 0.3333, 0.1667, 0.4259], ["N", 0.5, 0.5, 0.4259], ["N", 0.6667, 0.8333, 0.4259], ["N", 0.5, 0.0, 0.4259], ["N", 0.6667, 0.3333, 0.4259], ["N", 0.8333, 0.6667, 0.4259], ["N", 0.8333, 0.1667, 0.4259], ["Ga", 0.0, 0.5, 0.3834], ["Ga", 0.1667, 0.8333, 0.3834], ["Ga", 0.0, 0.0, 0.3834], ["Ga", 0.1667, 0.3333, 0.3834], ["Ga", 0.3333, 0.6667, 0.3834], ["Ga", 0.3333, 0.1667, 0.3834], ["Ga", 0.5, 0.5, 0.3834], ["Ga", 0.6667, 0.8333, 0.3834], ["Ga", 0.5, 0.0, 0.3834], ["Ga", 0.6667, 0.3333, 0.3834], ["Ga", 0.8333, 0.6667, 0.3834], ["Ga", 0.8333, 0.1667, 0.3834], ["N", 0.1667, 0.6667, 0.3695], ["N", 0.3333, 1.0, 0.3695], ["N", 0.1667, 0.1667, 0.3695], ["N", 0.3333, 0.5, 0.3695], ["N", 0.5, 0.8333, 0.3695], ["N", 0.5, 0.3333, 0.3695], ["N", 0.6667, 0.6667, 0.3695], ["N", 0.8333, 1.0, 0.3695], ["N", 0.6667, 0.1667, 0.3695], ["N", 0.8333, 0.5, 0.3695], ["N", 0.0, 0.8333, 0.3695], ["N", 1.0, 0.3333, 0.3695], ["H", 0.3333, 1.0, 0.3474], ["H", 0.1667, 0.1667, 0.3474], ["H", 0.3333, 0.5, 0.3474], ["H", 0.5, 0.8333, 0.3474], ["H", 0.6667, 0.6667, 0.3474], ["H", 0.6667, 0.1667, 0.3474], ["H", 0.8333, 0.5, 0.3474], ["H", 0.0, 0.8333, 0.3474], ["H", 1.0, 0.3333, 0.3474], ["Ga", 0.0052, 0.5017, 0.9993], ["Ga", 0.1687, 0.8335, 0.0023], ["Ga", 0.9988, 0.9991, 0.0001], ["Ga", 0.1692, 0.335, 0.9981], ["Ga", 0.336, 0.6707, 0.997], ["Ga", 0.3302, 0.1687, 0.0016], ["Ga", 0.4994, 0.4971, 0.0], ["Ga", 0.6657, 0.8387, 0.0027], ["Ga", 0.4975, 0.0036, 0.0015], ["Ga", 0.6703, 0.3295, 0.9983], ["Ga", 0.8299, 0.6647, 0.9972], ["Ga", 0.8404, 0.1694, 0.0015], ["N", 0.1715, 0.6686, 0.0144], ["N", 0.3321, 0.0031, 0.0151], ["N", 0.1616, 0.1664, 0.0145], ["N", 0.3376, 0.5046, 0.0134], ["N", 0.4978, 0.8362, 0.0142], ["N", 0.5052, 0.3337, 0.0138], ["N", 0.6661, 0.667, 0.0122], ["N", 0.8343, 0.0008, 0.0151], ["N", 0.6689, 0.1662, 0.0137], ["N", 0.8333, 0.5007, 0.0122], ["N", 0.996, 0.8285, 0.0133], ["N", 0.0062, 0.3377, 0.0144], ["Ga", 0.1677, 0.6663, 0.0562], ["Ga", 0.3331, 0.0005, 0.0571], ["Ga", 0.1655, 0.1671, 0.0564], ["Ga", 0.3335, 0.5009, 0.0557], ["Ga", 0.4984, 0.8328, 0.0565], ["Ga", 0.5014, 0.3335, 0.0563], ["Ga", 0.6668, 0.666, 0.056], ["Ga", 0.8341, 0.0007, 0.057], ["Ga", 0.6672, 0.1671, 0.0563], ["Ga", 0.8336, 0.5002, 0.0554], ["Ga", 0.9989, 0.8324, 0.056], ["Ga", 0.0021, 0.3346, 0.0563], ["N", 0.0, 0.5, 0.0702], ["N", 0.1667, 0.8333, 0.0702], ["N", 0.0, 0.0, 0.0702], ["N", 0.1667, 0.3333, 0.0702], ["N", 0.3333, 0.6667, 0.0702], ["N", 0.3333, 0.1667, 0.0702], ["N", 0.5, 0.5, 0.0702], ["N", 0.6667, 0.8333, 0.0702], ["N", 0.5, 0.0, 0.0702], ["N", 0.6667, 0.3333, 0.0702], ["N", 0.8333, 0.6667, 0.0702], ["N", 0.8333, 0.1667, 0.0702], ["Ga", 0.0, 0.5, 0.1127], ["Ga", 0.1667, 0.8333, 0.1127], ["Ga", 0.0, 0.0, 0.1127], ["Ga", 0.1667, 0.3333, 0.1127], ["Ga", 0.3333, 0.6667, 0.1127], ["Ga", 0.3333, 0.1667, 0.1127], ["Ga", 0.5, 0.5, 0.1127], ["Ga", 0.6667, 0.8333, 0.1127], ["Ga", 0.5, 0.0, 0.1127], ["Ga", 0.6667, 0.3333, 0.1127], ["Ga", 0.8333, 0.6667, 0.1127], ["Ga", 0.8333, 0.1667, 0.1127], ["N", 0.1667, 0.6667, 0.1266], ["N", 0.3333, 1.0, 0.1266], ["N", 0.1667, 0.1667, 0.1266], ["N", 0.3333, 0.5, 0.1266], ["N", 0.5, 0.8333, 0.1266], ["N", 0.5, 0.3333, 0.1266], ["N", 0.6667, 0.6667, 0.1266], ["N", 0.8333, 1.0, 0.1266], ["N", 0.6667, 0.1667, 0.1266], ["N", 0.8333, 0.5, 0.1266], ["N", 0.0, 0.8333, 0.1266], ["N", 1.0, 0.3333, 0.1266], ["Ga", 0.1667, 0.6667, 0.1691], ["Ga", 0.3333, 1.0, 0.1691], ["Ga", 0.1667, 0.1667, 0.1691], ["Ga", 0.3333, 0.5, 0.1691], ["Ga", 0.5, 0.8333, 0.1691], ["Ga", 0.5, 0.3333, 0.1691], ["Ga", 0.6667, 0.6667, 0.1691], ["Ga", 0.8333, 1.0, 0.1691], ["Ga", 0.6667, 0.1667, 0.1691], ["Ga", 0.8333, 0.5, 0.1691], ["Ga", 0.0, 0.8333, 0.1691], ["Ga", 1.0, 0.3333, 0.1691], ["N", 0.0, 0.5, 0.183], ["N", 0.1667, 0.8333, 0.183], ["N", 0.0, 0.0, 0.183], ["N", 0.1667, 0.3333, 0.183], ["N", 0.3333, 0.6667, 0.183], ["N", 0.3333, 0.1667, 0.183], ["N", 0.5, 0.5, 0.183], ["N", 0.6667, 0.8333, 0.183], ["N", 0.5, 0.0, 0.183], ["N", 0.6667, 0.3333, 0.183], ["N", 0.8333, 0.6667, 0.183], ["N", 0.8333, 0.1667, 0.183], ["Ga", 0.0, 0.5, 0.2254], ["Ga", 0.1667, 0.8333, 0.2254], ["Ga", 0.0, 0.0, 0.2254], ["Ga", 0.1667, 0.3333, 0.2254], ["Ga", 0.3333, 0.6667, 0.2254], ["Ga", 0.3333, 0.1667, 0.2254], ["Ga", 0.5, 0.5, 0.2254], ["Ga", 0.6667, 0.8333, 0.2254], ["Ga", 0.5, 0.0, 0.2254], ["Ga", 0.6667, 0.3333, 0.2254], ["Ga", 0.8333, 0.6667, 0.2254], ["Ga", 0.8333, 0.1667, 0.2254], ["N", 0.1667, 0.6667, 0.2393], ["N", 0.3333, 1.0, 0.2393], ["N", 0.1667, 0.1667, 0.2393], ["N", 0.3333, 0.5, 0.2393], ["N", 0.5, 0.8333, 0.2393], ["N", 0.5, 0.3333, 0.2393], ["N", 0.6667, 0.6667, 0.2393], ["N", 0.8333, 1.0, 0.2393], ["N", 0.6667, 0.1667, 0.2393], ["N", 0.8333, 0.5, 0.2393], ["N", 0.0, 0.8333, 0.2393], ["N", 1.0, 0.3333, 0.2393], ["H", 0.3333, 1.0, 0.2615], ["H", 0.1667, 0.1667, 0.2615], ["H", 0.3333, 0.5, 0.2615], ["H", 0.5, 0.8333, 0.2615], ["H", 0.6667, 0.6667, 0.2615], ["H", 0.6667, 0.1667, 0.2615], ["H", 0.8333, 0.5, 0.2615], ["H", 0.0, 0.8333, 0.2615], ["H", 1.0, 0.3333, 0.2615], ["O", 0.7915, 0.5049, 0.7572], ["O", 0.4468, 0.6987, 0.7857], ["O", 0.4927, 0.5291, 0.8369], ["Hf", 0.4354, 0.7166, 0.7348], ["N", 0.7326, 0.7337, 0.8622], ["N", 0.2744, 0.5406, 0.8908], ["Hf", 0.635, 0.6179, 0.674], ["Hf", 0.6511, 0.4576, 0.9322], ["N", 0.4636, 0.592, 0.7007], ["Hf", 0.6408, 0.9457, 0.6828], ["Hf", 0.1593, 0.8011, 0.7533], ["N", 0.8077, 0.6561, 0.9504], ["Hf", 0.8069, 0.845, 0.9382], ["Hf", 0.8744, 0.686, 0.7848], ["N", 0.3507, 0.6909, 0.9552], ["O", 0.2226, 0.6636, 0.7382], ["O", 0.7282, 0.7459, 0.7728], ["Hf", 0.4612, 0.1119, 0.8752], ["Hf", 0.5975, 0.3457, 0.7635], ["Hf", 0.0077, 0.5386, 0.8313], ["N", 0.0158, 0.9993, 0.6497], ["O", 0.4774, 0.2587, 0.7297], ["O", 0.4703, 0.5185, 0.6453], ["B", 0.1275, 0.4448, 0.8806], ["O", 0.9658, 0.2806, 0.7938], ["Hf", 0.6658, 0.0471, 0.7489], ["O", 0.39, 0.9145, 0.9032], ["N", 0.6543, 0.0407, 0.7992], ["O", 0.429, 0.8211, 0.6985], ["O", 0.1407, 0.9499, 0.9128], ["O", 0.5715, 0.4284, 0.6914], ["Hf", 0.6323, 0.1989, 0.8222], ["O", 0.9543, 0.4486, 0.6464], ["B", 0.2591, 0.9742, 0.7091], ["O", 0.5689, 0.2974, 0.8545], ["O", 0.6548, 0.8157, 0.6528], ["O", 0.8127, 0.3667, 0.8142], ["O", 0.4728, 0.9021, 0.757], ["O", 0.2692, 0.9957, 0.7379], ["O", 0.0657, 0.3703, 0.68], ["O", 0.8937, 0.204, 0.6495], ["O", 0.6615, 0.857, 0.9619], ["O", 0.4739, 0.0071, 0.9607], ["O", 0.2839, 0.494, 0.7421], ["O", 0.2391, 0.0279, 0.866], ["Hf", 0.507, 0.8659, 0.9376], ["Hf", 0.4501, 0.8702, 0.8058], ["B", 0.1223, 0.9535, 0.8842], ["O", 0.039, 0.9961, 0.7059], ["O", 0.6091, 0.2728, 0.6491], ["O", 0.4156, 0.01, 0.833], ["Hf", 0.6867, 0.9583, 0.8742], ["O", 0.8383, 0.0363, 0.8448], ["B", 0.9688, 0.3464, 0.6588], ["O", 0.4914, 0.4606, 0.7639], ["N", 0.2286, 0.365, 0.9578], ["O", 0.9995, 0.8741, 0.8687], ["O", 0.6382, 0.1086, 0.8633], ["O", 0.093, 0.4384, 0.8522], ["O", 0.8036, 0.7515, 0.6996], ["O", 0.5897, 0.5035, 0.8952], ["Hf", 0.0411, 0.1519, 0.6782], ["Hf", 0.1921, 0.5085, 0.9372], ["O", 0.2438, 0.298, 0.6969], ["O", 0.717, 0.2467, 0.756], ["Hf", 0.1871, 0.9027, 0.827], ["O", 0.6988, 0.0621, 0.9147], ["N", 0.3447, 0.0457, 0.6847], ["O", 0.1333, 0.8061, 0.6467], ["O", 0.1942, 0.3066, 0.6433], ["B", 0.1737, 0.5172, 0.74], ["O", 0.9603, 0.9648, 0.9612], ["Hf", 0.556, 0.6037, 0.7953], ["O", 0.6999, 0.5442, 0.8085], ["Hf", 0.3216, 0.0386, 0.9393], ["N", 0.4845, 0.7948, 0.8523], ["N", 0.3155, 0.1888, 0.9611], ["O", 0.8716, 0.1932, 0.9626], ["Hf", 0.8577, 0.0871, 0.8034], ["N", 0.0223, 0.6101, 0.7882], ["O", 0.8226, 0.6757, 0.6491], ["B", 0.8587, 0.8369, 0.8747], ["O", 0.2734, 0.8739, 0.7899], ["O", 0.8778, 0.5649, 0.855], ["O", 0.6319, 0.1072, 0.7052], ["O", 0.977, 0.8036, 0.7488], ["N", 0.18, 0.7342, 0.8429], ["Hf", 0.9092, 0.4073, 0.7708], ["O", 0.1728, 0.8484, 0.9616], ["Hf", 0.3123, 0.8492, 0.669], ["Hf", 0.8146, 0.257, 0.9306], ["O", 0.5782, 0.784, 0.9065], ["O", 0.5055, 0.9651, 0.6498], ["O", 0.8521, 0.9221, 0.8974], ["O", 0.1566, 0.826, 0.7022], ["O", 0.8347, 0.4567, 0.9117], ["Hf", 0.992, 0.8373, 0.6732], ["O", 0.6904, 0.3221, 0.9568], ["O", 0.0379, 0.4259, 0.739], ["O", 0.4708, 0.1944, 0.9135], ["O", 0.5099, 0.2261, 0.796], ["N", 0.0094, 0.3853, 0.9031], ["Hf", 0.8608, 0.8982, 0.7307], ["O", 0.2933, 0.6507, 0.6493], ["O", 0.0121, 0.8592, 0.8071], ["N", 0.0305, 0.5236, 0.959], ["O", 0.8433, 0.0325, 0.7602], ["O", 0.6462, 0.8635, 0.7246], ["N", 0.0873, 0.642, 0.9032], ["B", 0.3353, 0.3275, 0.957], ["Hf", 0.5004, 0.6354, 0.8732], ["Hf", 0.2893, 0.4789, 0.6684], ["O", 0.8446, 0.0435, 0.6975], ["Hf", 0.6844, 0.5216, 0.8531], ["O", 0.4843, 0.4411, 0.9575], ["Hf", 0.408, 0.4042, 0.7214], ["Hf", 0.0199, 0.6836, 0.9408], ["Hf", 0.54, 0.2163, 0.6885], ["Hf", 0.2838, 0.7357, 0.8783], ["B", 0.9741, 0.4981, 0.9033]]}, "structure_after_r2scan": {"lattice_angstrom": [[9.567, 5.524, 0.0], [-9.567, 5.524, 0.0], [0.0, 0.0, 46.084]], "sites_fractional": [["Ga", 0.9938, 0.4939, 0.6083], ["Ga", 0.1573, 0.8266, 0.6073], ["Ga", 0.9985, 0.9954, 0.6101], ["Ga", 0.1669, 0.3266, 0.6056], ["Ga", 0.3267, 0.6626, 0.609], ["Ga", 0.3304, 0.1643, 0.6034], ["Ga", 0.4941, 0.4993, 0.6068], ["Ga", 0.6639, 0.8285, 0.6119], ["Ga", 0.5066, 0.9985, 0.6103], ["Ga", 0.6617, 0.3261, 0.6118], ["Ga", 0.8307, 0.6637, 0.6092], ["Ga", 0.8409, 0.1694, 0.6096], ["N", 0.1608, 0.6619, 0.5945], ["N", 0.3346, 0.9966, 0.5966], ["N", 0.1632, 0.1581, 0.5927], ["N", 0.3291, 0.4997, 0.5934], ["N", 0.4977, 0.8282, 0.5958], ["N", 0.4981, 0.332, 0.5951], ["N", 0.6649, 0.6656, 0.5952], ["N", 0.8302, 0.9969, 0.5965], ["N", 0.6702, 0.1647, 0.5961], ["N", 0.8255, 0.494, 0.5958], ["N", 0.9949, 0.8292, 0.5939], ["N", 0.0022, 0.3318, 0.5935], ["Ga", 0.1659, 0.6653, 0.5524], ["Ga", 0.334, 0.9983, 0.5525], ["Ga", 0.1649, 0.1651, 0.5511], ["Ga", 0.3328, 0.5007, 0.5518], ["Ga", 0.5004, 0.8322, 0.5533], ["Ga", 0.5015, 0.3345, 0.5522], ["Ga", 0.6674, 0.668, 0.5529], ["Ga", 0.8324, 0.9994, 0.5537], ["Ga", 0.6678, 0.1667, 0.5534], ["Ga", 0.8319, 0.4994, 0.5532], ["Ga", 0.9987, 0.833, 0.5523], ["Ga", 0.9998, 0.3331, 0.552], ["N", 0.0, 0.5, 0.5386], ["N", 0.1667, 0.8333, 0.5386], ["N", 0.0, 0.0, 0.5386], ["N", 0.1667, 0.3333, 0.5386], ["N", 0.3333, 0.6667, 0.5386], ["N", 0.3333, 0.1667, 0.5386], ["N", 0.5, 0.5, 0.5386], ["N", 0.6667, 0.8333, 0.5386], ["N", 0.5, 0.0, 0.5386], ["N", 0.6667, 0.3333, 0.5386], ["N", 0.8333, 0.6667, 0.5386], ["N", 0.8333, 0.1667, 0.5386], ["Ga", 0.0, 0.5, 0.4961], ["Ga", 0.1667, 0.8333, 0.4961], ["Ga", 0.0, 0.0, 0.4961], ["Ga", 0.1667, 0.3333, 0.4961], ["Ga", 0.3333, 0.6667, 0.4961], ["Ga", 0.3333, 0.1667, 0.4961], ["Ga", 0.5, 0.5, 0.4961], ["Ga", 0.6667, 0.8333, 0.4961], ["Ga", 0.5, 0.0, 0.4961], ["Ga", 0.6667, 0.3333, 0.4961], ["Ga", 0.8333, 0.6667, 0.4961], ["Ga", 0.8333, 0.1667, 0.4961], ["N", 0.1667, 0.6667, 0.4822], ["N", 0.3333, 1.0, 0.4822], ["N", 0.1667, 0.1667, 0.4822], ["N", 0.3333, 0.5, 0.4822], ["N", 0.5, 0.8333, 0.4822], ["N", 0.5, 0.3333, 0.4822], ["N", 0.6667, 0.6667, 0.4822], ["N", 0.8333, 1.0, 0.4822], ["N", 0.6667, 0.1667, 0.4822], ["N", 0.8333, 0.5, 0.4822], ["N", 0.0, 0.8333, 0.4822], ["N", 1.0, 0.3333, 0.4822], ["Ga", 0.1667, 0.6667, 0.4398], ["Ga", 0.3333, 1.0, 0.4398], ["Ga", 0.1667, 0.1667, 0.4398], ["Ga", 0.3333, 0.5, 0.4398], ["Ga", 0.5, 0.8333, 0.4398], ["Ga", 0.5, 0.3333, 0.4398], ["Ga", 0.6667, 0.6667, 0.4398], ["Ga", 0.8333, 1.0, 0.4398], ["Ga", 0.6667, 0.1667, 0.4398], ["Ga", 0.8333, 0.5, 0.4398], ["Ga", 0.0, 0.8333, 0.4398], ["Ga", 1.0, 0.3333, 0.4398], ["N", 0.0, 0.5, 0.4259], ["N", 0.1667, 0.8333, 0.4259], ["N", 0.0, 0.0, 0.4259], ["N", 0.1667, 0.3333, 0.4259], ["N", 0.3333, 0.6667, 0.4259], ["N", 0.3333, 0.1667, 0.4259], ["N", 0.5, 0.5, 0.4259], ["N", 0.6667, 0.8333, 0.4259], ["N", 0.5, 0.0, 0.4259], ["N", 0.6667, 0.3333, 0.4259], ["N", 0.8333, 0.6667, 0.4259], ["N", 0.8333, 0.1667, 0.4259], ["Ga", 0.0, 0.5, 0.3834], ["Ga", 0.1667, 0.8333, 0.3834], ["Ga", 0.0, 0.0, 0.3834], ["Ga", 0.1667, 0.3333, 0.3834], ["Ga", 0.3333, 0.6667, 0.3834], ["Ga", 0.3333, 0.1667, 0.3834], ["Ga", 0.5, 0.5, 0.3834], ["Ga", 0.6667, 0.8333, 0.3834], ["Ga", 0.5, 0.0, 0.3834], ["Ga", 0.6667, 0.3333, 0.3834], ["Ga", 0.8333, 0.6667, 0.3834], ["Ga", 0.8333, 0.1667, 0.3834], ["N", 0.1667, 0.6667, 0.3695], ["N", 0.3333, 1.0, 0.3695], ["N", 0.1667, 0.1667, 0.3695], ["N", 0.3333, 0.5, 0.3695], ["N", 0.5, 0.8333, 0.3695], ["N", 0.5, 0.3333, 0.3695], ["N", 0.6667, 0.6667, 0.3695], ["N", 0.8333, 1.0, 0.3695], ["N", 0.6667, 0.1667, 0.3695], ["N", 0.8333, 0.5, 0.3695], ["N", 0.0, 0.8333, 0.3695], ["N", 1.0, 0.3333, 0.3695], ["H", 0.3333, 1.0, 0.3474], ["H", 0.1667, 0.1667, 0.3474], ["H", 0.3333, 0.5, 0.3474], ["H", 0.5, 0.8333, 0.3474], ["H", 0.6667, 0.6667, 0.3474], ["H", 0.6667, 0.1667, 0.3474], ["H", 0.8333, 0.5, 0.3474], ["H", 0.0, 0.8333, 0.3474], ["H", 1.0, 0.3333, 0.3474], ["Ga", 0.0071, 0.5057, 0.9992], ["Ga", 0.1705, 0.8361, 0.0024], ["Ga", 0.9995, 0.0004, 0.9996], ["Ga", 0.1702, 0.3366, 0.9984], ["Ga", 0.3378, 0.6729, 0.9974], ["Ga", 0.3318, 0.171, 0.0016], ["Ga", 0.5008, 0.4997, 0.0], ["Ga", 0.668, 0.8413, 0.0028], ["Ga", 0.4998, 0.0057, 0.0017], ["Ga", 0.6722, 0.332, 0.9985], ["Ga", 0.8314, 0.6672, 0.9966], ["Ga", 0.8424, 0.1724, 0.0017], ["N", 0.1737, 0.6717, 0.0147], ["N", 0.3343, 0.0059, 0.0151], ["N", 0.1627, 0.1678, 0.0144], ["N", 0.339, 0.5061, 0.0136], ["N", 0.5, 0.8385, 0.0144], ["N", 0.5067, 0.336, 0.0139], ["N", 0.6676, 0.6692, 0.0122], ["N", 0.8365, 0.0037, 0.0152], ["N", 0.671, 0.1688, 0.0139], ["N", 0.8349, 0.5032, 0.0124], ["N", 0.9977, 0.8309, 0.0132], ["N", 0.0084, 0.341, 0.0144], ["Ga", 0.168, 0.6667, 0.0563], ["Ga", 0.3333, 0.0008, 0.057], ["Ga", 0.1653, 0.1671, 0.0563], ["Ga", 0.3338, 0.5011, 0.0557], ["Ga", 0.4985, 0.833, 0.0565], ["Ga", 0.5016, 0.3338, 0.0562], ["Ga", 0.6671, 0.6662, 0.0558], ["Ga", 0.8345, 0.0011, 0.0569], ["Ga", 0.6674, 0.1674, 0.0563], ["Ga", 0.8338, 0.5008, 0.0553], ["Ga", 0.9987, 0.8325, 0.0558], ["Ga", 0.0024, 0.3352, 0.0562], ["N", 0.0, 0.5, 0.0702], ["N", 0.1667, 0.8333, 0.0702], ["N", 0.0, 0.0, 0.0702], ["N", 0.1667, 0.3333, 0.0702], ["N", 0.3333, 0.6667, 0.0702], ["N", 0.3333, 0.1667, 0.0702], ["N", 0.5, 0.5, 0.0702], ["N", 0.6667, 0.8333, 0.0702], ["N", 0.5, 0.0, 0.0702], ["N", 0.6667, 0.3333, 0.0702], ["N", 0.8333, 0.6667, 0.0702], ["N", 0.8333, 0.1667, 0.0702], ["Ga", 0.0, 0.5, 0.1127], ["Ga", 0.1667, 0.8333, 0.1127], ["Ga", 0.0, 0.0, 0.1127], ["Ga", 0.1667, 0.3333, 0.1127], ["Ga", 0.3333, 0.6667, 0.1127], ["Ga", 0.3333, 0.1667, 0.1127], ["Ga", 0.5, 0.5, 0.1127], ["Ga", 0.6667, 0.8333, 0.1127], ["Ga", 0.5, 0.0, 0.1127], ["Ga", 0.6667, 0.3333, 0.1127], ["Ga", 0.8333, 0.6667, 0.1127], ["Ga", 0.8333, 0.1667, 0.1127], ["N", 0.1667, 0.6667, 0.1266], ["N", 0.3333, 1.0, 0.1266], ["N", 0.1667, 0.1667, 0.1266], ["N", 0.3333, 0.5, 0.1266], ["N", 0.5, 0.8333, 0.1266], ["N", 0.5, 0.3333, 0.1266], ["N", 0.6667, 0.6667, 0.1266], ["N", 0.8333, 1.0, 0.1266], ["N", 0.6667, 0.1667, 0.1266], ["N", 0.8333, 0.5, 0.1266], ["N", 0.0, 0.8333, 0.1266], ["N", 1.0, 0.3333, 0.1266], ["Ga", 0.1667, 0.6667, 0.1691], ["Ga", 0.3333, 1.0, 0.1691], ["Ga", 0.1667, 0.1667, 0.1691], ["Ga", 0.3333, 0.5, 0.1691], ["Ga", 0.5, 0.8333, 0.1691], ["Ga", 0.5, 0.3333, 0.1691], ["Ga", 0.6667, 0.6667, 0.1691], ["Ga", 0.8333, 1.0, 0.1691], ["Ga", 0.6667, 0.1667, 0.1691], ["Ga", 0.8333, 0.5, 0.1691], ["Ga", 0.0, 0.8333, 0.1691], ["Ga", 1.0, 0.3333, 0.1691], ["N", 0.0, 0.5, 0.183], ["N", 0.1667, 0.8333, 0.183], ["N", 0.0, 0.0, 0.183], ["N", 0.1667, 0.3333, 0.183], ["N", 0.3333, 0.6667, 0.183], ["N", 0.3333, 0.1667, 0.183], ["N", 0.5, 0.5, 0.183], ["N", 0.6667, 0.8333, 0.183], ["N", 0.5, 0.0, 0.183], ["N", 0.6667, 0.3333, 0.183], ["N", 0.8333, 0.6667, 0.183], ["N", 0.8333, 0.1667, 0.183], ["Ga", 0.0, 0.5, 0.2254], ["Ga", 0.1667, 0.8333, 0.2254], ["Ga", 0.0, 0.0, 0.2254], ["Ga", 0.1667, 0.3333, 0.2254], ["Ga", 0.3333, 0.6667, 0.2254], ["Ga", 0.3333, 0.1667, 0.2254], ["Ga", 0.5, 0.5, 0.2254], ["Ga", 0.6667, 0.8333, 0.2254], ["Ga", 0.5, 0.0, 0.2254], ["Ga", 0.6667, 0.3333, 0.2254], ["Ga", 0.8333, 0.6667, 0.2254], ["Ga", 0.8333, 0.1667, 0.2254], ["N", 0.1667, 0.6667, 0.2393], ["N", 0.3333, 1.0, 0.2393], ["N", 0.1667, 0.1667, 0.2393], ["N", 0.3333, 0.5, 0.2393], ["N", 0.5, 0.8333, 0.2393], ["N", 0.5, 0.3333, 0.2393], ["N", 0.6667, 0.6667, 0.2393], ["N", 0.8333, 1.0, 0.2393], ["N", 0.6667, 0.1667, 0.2393], ["N", 0.8333, 0.5, 0.2393], ["N", 0.0, 0.8333, 0.2393], ["N", 1.0, 0.3333, 0.2393], ["H", 0.3333, 1.0, 0.2615], ["H", 0.1667, 0.1667, 0.2615], ["H", 0.3333, 0.5, 0.2615], ["H", 0.5, 0.8333, 0.2615], ["H", 0.6667, 0.6667, 0.2615], ["H", 0.6667, 0.1667, 0.2615], ["H", 0.8333, 0.5, 0.2615], ["H", 0.0, 0.8333, 0.2615], ["H", 1.0, 0.3333, 0.2615], ["O", 0.7985, 0.5084, 0.7583], ["O", 0.4585, 0.7031, 0.786], ["O", 0.5035, 0.5362, 0.8377], ["Hf", 0.4447, 0.7199, 0.7359], ["N", 0.7414, 0.7381, 0.864], ["N", 0.2815, 0.5469, 0.8921], ["Hf", 0.6411, 0.6181, 0.675], ["Hf", 0.6558, 0.4597, 0.9326], ["N", 0.4692, 0.5928, 0.7008], ["Hf", 0.6467, 0.9475, 0.6835], ["Hf", 0.1674, 0.8022, 0.7539], ["N", 0.81, 0.6592, 0.9511], ["Hf", 0.8036, 0.8462, 0.9373], ["Hf", 0.8847, 0.6914, 0.7853], ["N", 0.3561, 0.6943, 0.9558], ["O", 0.232, 0.6649, 0.7393], ["O", 0.7365, 0.7492, 0.7726], ["Hf", 0.4717, 0.1163, 0.8755], ["Hf", 0.6058, 0.346, 0.7632], ["Hf", 0.0172, 0.5435, 0.8319], ["N", 0.0204, 0.9999, 0.6499], ["O", 0.4832, 0.2597, 0.7295], ["O", 0.4759, 0.5188, 0.6457], ["B", 0.1356, 0.4506, 0.8817], ["O", 0.9745, 0.2837, 0.7946], ["Hf", 0.6757, 0.05, 0.7494], ["O", 0.3979, 0.9173, 0.9037], ["N", 0.6647, 0.0449, 0.799], ["O", 0.4344, 0.8214, 0.6992], ["O", 0.1458, 0.9457, 0.9133], ["O", 0.581, 0.4315, 0.692], ["Hf", 0.6436, 0.2048, 0.8227], ["O", 0.9585, 0.4497, 0.6467], ["B", 0.2632, 0.9765, 0.71], ["O", 0.5803, 0.3019, 0.8551], ["O", 0.6601, 0.8197, 0.6527], ["O", 0.823, 0.3726, 0.8144], ["O", 0.4823, 0.9059, 0.7571], ["O", 0.2727, 0.9986, 0.7389], ["O", 0.0699, 0.3705, 0.68], ["O", 0.8972, 0.2051, 0.6494], ["O", 0.6652, 0.8637, 0.9626], ["O", 0.4774, 0.0093, 0.9612], ["O", 0.2945, 0.496, 0.7433], ["O", 0.2489, 0.0292, 0.8669], ["Hf", 0.5109, 0.8691, 0.9378], ["Hf", 0.4606, 0.8743, 0.8062], ["B", 0.1304, 0.9537, 0.8846], ["O", 0.046, 0.9976, 0.706], ["O", 0.6065, 0.2711, 0.6488], ["O", 0.4263, 0.0155, 0.8332], ["Hf", 0.6971, 0.9631, 0.8745], ["O", 0.8461, 0.0383, 0.8448], ["B", 0.9728, 0.3469, 0.6589], ["O", 0.5021, 0.4633, 0.7643], ["N", 0.233, 0.3695, 0.9585], ["O", 0.008, 0.8784, 0.869], ["O", 0.648, 0.1127, 0.8633], ["O", 0.1035, 0.4463, 0.8531], ["O", 0.8094, 0.7538, 0.6998], ["O", 0.5958, 0.5061, 0.8958], ["Hf", 0.0471, 0.1528, 0.6787], ["Hf", 0.1971, 0.5134, 0.9377], ["O", 0.2507, 0.3018, 0.6974], ["O", 0.7258, 0.2499, 0.7557], ["Hf", 0.1993, 0.9107, 0.827], ["O", 0.7058, 0.0688, 0.915], ["N", 0.3494, 0.0465, 0.6856], ["O", 0.1389, 0.8079, 0.6471], ["O", 0.1993, 0.3069, 0.6436], ["B", 0.1839, 0.519, 0.7414], ["O", 0.9566, 0.9633, 0.961], ["Hf", 0.5653, 0.6058, 0.7956], ["O", 0.7132, 0.5566, 0.81], ["Hf", 0.3278, 0.0423, 0.9395], ["N", 0.4946, 0.8006, 0.8536], ["N", 0.3182, 0.1916, 0.9611], ["O", 0.8749, 0.1988, 0.963], ["Hf", 0.8693, 0.0902, 0.8036], ["N", 0.0318, 0.6151, 0.7883], ["O", 0.8279, 0.6774, 0.6491], ["B", 0.8689, 0.8439, 0.8754], ["O", 0.2838, 0.8761, 0.7902], ["O", 0.8878, 0.5699, 0.8556], ["O", 0.6381, 0.1091, 0.7051], ["O", 0.984, 0.8048, 0.7489], ["N", 0.1875, 0.7399, 0.8431], ["Hf", 0.9169, 0.4108, 0.7714], ["O", 0.1778, 0.8534, 0.9621], ["Hf", 0.3166, 0.8494, 0.6702], ["Hf", 0.8203, 0.2625, 0.9308], ["O", 0.5924, 0.7895, 0.9079], ["O", 0.5068, 0.9657, 0.6501], ["O", 0.8646, 0.9335, 0.8974], ["O", 0.1626, 0.8266, 0.703], ["O", 0.8401, 0.4626, 0.9121], ["Hf", 0.9981, 0.8388, 0.6738], ["O", 0.6937, 0.325, 0.9574], ["O", 0.0484, 0.4269, 0.7404], ["O", 0.4767, 0.1977, 0.9138], ["O", 0.5215, 0.2337, 0.7967], ["N", 0.0151, 0.3906, 0.9036], ["Hf", 0.8681, 0.8979, 0.7317], ["O", 0.2976, 0.65, 0.6495], ["O", 0.0259, 0.8685, 0.8064], ["N", 0.0354, 0.5328, 0.9592], ["O", 0.8534, 0.0355, 0.7603], ["O", 0.6539, 0.8654, 0.7249], ["N", 0.092, 0.6471, 0.9033], ["B", 0.3386, 0.3304, 0.9572], ["Hf", 0.5088, 0.6392, 0.874], ["Hf", 0.2961, 0.48, 0.669], ["O", 0.8508, 0.0454, 0.6976], ["Hf", 0.6946, 0.5271, 0.8541], ["O", 0.4886, 0.4445, 0.9581], ["Hf", 0.4146, 0.406, 0.7223], ["Hf", 0.0246, 0.6927, 0.9402], ["Hf", 0.5444, 0.2164, 0.6891], ["Hf", 0.2887, 0.7395, 0.8785], ["B", 0.9794, 0.5025, 0.9036]]}, "definitions": "The barrier for holes is the channel's valence edge less the insulator's, and that for electrons is the insulator's conduction edge less the channel's. By our own rule, the glass's valence edge passes over one filled level for every 20 anions, which in oxides usually puts it 0.2 to 0.7 eV under the highest, and with nitrogen can put it further. Its conduction edge passes over up to as many empty levels that are spread over fewer than ten atoms.", "run_times": ["r²SCAN and HSE06 on the channel's crystal (4 atoms): 11 s on 16 vCPUs (Intel Xeon).", "melt, quench and vibrations of the glass with PET-MAD, 6 runs (109 atoms): 2,506 to 2,654 s each on 4 vCPUs (AMD EPYC).", "r²SCAN relaxation of the glass in the DFT code, 6 runs (109 atoms): 386 to 775 s each on 16 vCPUs (Intel Xeon).", "levels of the glass in the DFT code, once with HSE06 and twice with dielectric-dependent PBE0, 6 runs (109 atoms): 674 to 2,979 s each on 16 vCPUs (Intel Xeon).", "melt and quench of the insulator on the channel with PET-MAD, 10 runs (288 atoms): 942 to 2,971 s each on 16 vCPUs (AMD EPYC, Intel Xeon).", "r²SCAN relaxation of the stack in the DFT code, 10 runs (378 atoms): 438 to 1,867 s each on 16 vCPUs (AMD EPYC, Intel Xeon)."]}